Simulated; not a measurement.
{"formula": "TiO2", "space_group": "P4_2/mnm", "property": "point defect", "of": {"defect": "interstitial H"}, "method": {"name": "r²SCAN supercell at one k-point, searched from several starting structures in PBEsol, corrected for its size, and set against HSE06's band edges, with the energies of the states that are stable or nearly so from a larger supercell of 192 atoms", "program": "VASP 6.6.1, with our DFT code for the band edges and the permittivity, and pydefect 0.10.1 for the correction", "known_error": "This sort of defect wasn't checked systematically, but donors' levels deeper than 0.1 eV were 0.4 eV from measured ones on average, and anion vacancies' 0.6 eV; formation energies were 0.5 eV off for Schottky and Frenkel pairs, nearly all in halides, and a like calculation of neutral oxygen vacancies was 0.8 eV off; those tests had no larger supercell."}, "notes": ["Charges from +1 to −1 were calculated, in a supercell of 78 atoms whose images lie 9.7 Å apart. There, at one mean-value k-point, away from Γ, VASP relaxed eleven defect structures with PBEsol, and then, with r²SCAN, the best at each charge that the defect held. A relaxation stops, often at its first step in the second functional, once it is predicted to gain under 4 meV more in the first or 8 meV in the second, and that gain is counted. One that runs out of steps may have up to 50 meV left. The size correction (after Kumagai and Oba) uses a static permittivity of over 200.", "Only the nearest neighbours are listed, so longer bonds may be left out. In such a compound of Ti, HSE06's gap may be too wide as well as too narrow, and the levels' depths err with it. The edges' error also passes into the formation energies of charged states, and of those with a shallow or localised carrier.", "The remaining notes are on the crystal's structure and ground state.", "A real form can lie above another if it is made at high pressure or temperature. DFT can also misrank two forms, as r²SCAN puts rutile above anatase, and hcp Co above bcc.", "The gap in r²SCAN is typically 20 to 30% too narrow, by our tests."], "caution": "Some of these results are doubtful; see the notes after them.", "values": {"host_band_gap_eV": 3.38, "stable_charges": [1, 0], "further_charges_may_be_stable": true, "transition_levels": [{"charges": "+1/0", "above_valence_band_eV": 3.22, "below_conduction_band_eV": 0.16, "kind": "electron localised at the defect"}], "formation_energy_with_fermi_level_at_valence_band_top_eV": {"+1": -1.84, "0": 1.38}, "formation_energy_with_fermi_level_in_mid_gap_eV": -0.15, "growth_for_these_energies": {"favours_the_defect": "most", "chemical_potentials_from_elements_at_0_K_eV": {"H": -0.71}, "in_equilibrium_with": ["H₂ gas at 1000 K and 1 bar"]}, "unpaired_electrons": {"+1": 0, "0": 1}, "capture_of_a_carrier": {"charge_before": 0, "captures": "hole", "zero_phonon_line_eV": 3.22, "relaxation_energy_eV": 0.66, "mean_phonon_energy_meV": 83, "huang_rhys_factor": 8.0, "classical_barrier_to_nonradiative_capture_eV": 2.47, "emission_peak_if_radiative_eV": 2.56, "emission_width_at_300_K_eV": 0.57}}, "structure": {"cell": {"a": 4.597, "c": 2.954}, "sites": [["Ti", "2a", 0, 0, 0], ["O", "4f", 0.3046, 0.3046, 0]], "relaxed_in": "r²SCAN", "starting_structure": "a measured one from the Crystallography Open Database"}, "ground_state": {"method": "r²SCAN", "program": "our DFT code", "energy_above_hull_meV_per_atom": 14, "magnetic_order": "none"}, "notes_on_the_results": {"notes": ["Aligned by the mean electrostatic potential, HSE06's valence-band top lies 0.62 eV below r²SCAN's, and its conduction-band bottom 0.57 eV above r²SCAN's, whose gap is 2.19 eV with the supercell's settings. Unless it is said below, a deep level stays put while those edges move, so its depth changes by that edge's shift.", "With r²SCAN, VASP also relaxed the states that are stable or nearly so in a larger supercell, of 192 atoms whose images lie 13.0 Å apart, and corrected them likewise. That changed their energies by −0.01 eV at +1 and −0.01 eV at 0 with the electron trapped. The results include those changes, while the structures, the relaxation that follows a capture and any other state's energy are the first cell's. Counting from the valence-band top, the first cell alone gave (+1/0) at 3.22 eV.", "At the level (+1/0) the electron is localised on a pair of Ti that were 2.95 Å apart. Its energy is taken from the orbital that it fills, in the distorted cell with that orbital empty, since r²SCAN would spread it out, and moves with the conduction-band bottom from r²SCAN to HSE06. It isn't known whether the defect can turn negative, since no starting structure put a second electron into the first one's distortion.", "At a charge of +1, it has 1 O at 0.98 Å. At a charge of 0 the defect has the localised electron. It is shared by two Ti, which close from 2.95 to 2.80 Å and hold 51% and 24% of its orbital.", "At a charge of 0 the defect can capture a hole from the valence-band top, which frees 3.22 eV. The atoms then move, by 1.6 amu^½ Å in mass-weighted distance, and give 0.66 eV to phonons, so the emission peaks at 2.56 eV. Of that relaxation, 0.26 eV is the correction for the cell's size, mostly for the ions' polarisation beyond it. The motion and its forces are only those within the cell. By the forces that set off that motion, the phonons' mean energy is 83 meV, and so the Huang–Rhys factor is 8.0. That makes the band 0.55 eV wide at half its height in the cold, and 0.57 eV at 300 K. The two states' parabolas cross 2.5 eV up, which is the classical barrier to capture without light. Any error in HSE06's gap passes into these energies. Stiff modes rule the phonons' mean energy, so the Huang–Rhys factor is a lower bound. In our tests in GaN, this method's emission peaks were 0.15 to 0.9 eV too low.", "With the Fermi level at the valence-band top, the formation energy is 5.93 eV at a charge of −1. By these runs that charge is never stable, and in a larger cell the defect may not keep it.", "H₂ is taken as no richer than at 1000 K and 1 bar, and all else is at 0 K. Steam and hydrogen's other gaseous compounds are counted only as solids at 0 K, so in a crystal that hydrogen reduces easily the true formation energy is higher. With the Fermi level less than 1.84 eV above the valence-band top its energy is below zero, so it would form until it had pushed the Fermi level back.", "The remaining notes are on the crystal's structure and ground state.", "The crystal lies 14 meV per atom above another structure of this formula, a measured one (COD 7206075) in space group I4_1/amd."]}, "run_times": {"this_property": ["Our DFT code, r²SCAN single point (6 atoms, 144 k-points): 5 s on 4 vCPUs (AMD EPYC).", "Our DFT code, HSE06 single point with band energies (6 atoms, 200 k-points, bands at 3 k-points): 17 s on 16 vCPUs (AMD EPYC).", "Our DFT code, r²SCAN single point with band energies (6 atoms, 490 k-points, bands at 4 k-points): 9 s on 4 vCPUs (Intel Xeon).", "Our DFT code, r²SCAN DFPT Γ-point phonons, permittivity and Born charges with their ground state (6 atoms, 216 k-points, 216-point k-mesh for the density and further k-points of its own for the field's response): 23 s on 4 vCPUs (AMD EPYC).", "Our DFT code, r²SCAN DFPT Γ-point phonons with their ground state (6 atoms, 882 k-points): 14 s on 16 vCPUs (AMD EPYC).", "pydefect, finite-size charge corrections, 20 runs: 2 to 4 s each on 4 vCPUs, summing to 48 s.", "Its runs, timed or not, include those on the perfect crystal, and any on an element, but not those behind its hull of competing phases."]}}